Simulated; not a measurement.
{"formula": "Ti8RhCu3", "space_group": "P4/mmm", "property": "electric field gradients and quadrupole couplings", "method": {"name": "r²SCAN", "program": "dft", "known_error": "In our tests on 74 crystals, 83 quadrupole couplings of various elements lay typically 10% from the measured ones, and within 25% four times in five, though small ones can be far off."}, "notes": ["The gradients are for atoms at rest. Vzz is the tensor's principal value of largest size. A coupling is the size of eQVzz/h, for the isotope's tabulated quadrupole moment Q (Stone, IAEA, INDC(NDS)-0833, 2021). A site's number counts its element's sites in the structure's order."], "caution": "Some of these results are doubtful; see the notes after them.", "structure": {"cell": {"a": 2.979, "c": 20.631}, "sites": [["Ti", "2g", 0, 0, 0.1668], ["Ti", "2g", 0, 0, 0.3291], ["Ti", "2h", 0.5, 0.5, 0.0787], ["Ti", "2h", 0.5, 0.5, 0.4191], ["Rh", "1a", 0, 0, 0], ["Cu", "1b", 0, 0, 0.5], ["Cu", "2h", 0.5, 0.5, 0.2475]], "relaxed_in": "r²SCAN", "starting_structure": "a calculated one, made by putting other elements into a structure from the Materials Project or the Crystallography Open Database and relaxing it with the learned potential PET-OMat"}, "values": {"sites": {"Ti1": {"Vzz_1e21_V_per_m2": 1.63, "asymmetry": 0.0, "isotope": "49Ti", "quadrupole_coupling_size_MHz": 9.76, "highest_NQR_line_MHz": 2.09}, "Ti2": {"Vzz_1e21_V_per_m2": -0.52, "asymmetry": 0.0, "isotope": "49Ti", "quadrupole_coupling_size_MHz": 3.13, "highest_NQR_line_MHz": 0.671}, "Ti3": {"Vzz_1e21_V_per_m2": -0.37, "asymmetry": 0.0, "isotope": "49Ti", "quadrupole_coupling_size_MHz": 2.19, "highest_NQR_line_MHz": 0.47}, "Ti4": {"Vzz_1e21_V_per_m2": -0.09, "asymmetry": 0.0, "isotope": "49Ti", "quadrupole_coupling_size_MHz": 0.527, "highest_NQR_line_MHz": 0.113}, "Rh": {"Vzz_1e21_V_per_m2": 2.39, "asymmetry": 0.0}, "Cu1": {"Vzz_1e21_V_per_m2": -4.58, "asymmetry": 0.0, "Vzz_axis": "along c", "isotope": "63Cu", "quadrupole_coupling_size_MHz": 24.4, "highest_NQR_line_MHz": 12.2}, "Cu2": {"Vzz_1e21_V_per_m2": -4.39, "asymmetry": 0.0, "Vzz_axis": "along c", "isotope": "63Cu", "quadrupole_coupling_size_MHz": 23.3, "highest_NQR_line_MHz": 11.7}}}, "ground_state": {"method": "r²SCAN", "program": "dft", "energy_above_hull_meV_per_atom": 11, "magnetic_order": "none"}, "notes_on_the_results": {"notes": ["By Löwdin's projections, Cu1's d orbitals hold 9.67 electrons, and dxy + dx²−y² − (dxz + dyz)/2 − dz² is −0.02, with z along the axis of Vzz; Cu2's d orbitals hold 9.67 electrons, and dxy + dx²−y² − (dxz + dyz)/2 − dz² is −0.02, with z along the axis of Vzz. These counts move charge from anions to cations, so they compare only between sites with like neighbours, and to about 0.03 electron. A positive imbalance makes Vzz more positive, but uneven p orbitals, which aren't counted, often outweigh it.", "At Ti1, Ti2, Ti3, Ti4 and Rh, a coarser mesh of k-points may change the gradient by up to a quarter, or by 0.04 × 10²¹ V/m² where it is small."]}, "run_times": {"this_property": ["r²SCAN single point with electric field gradients (12 atoms, 968 k-points): 24 s on 16 vCPUs (AMD EPYC).", "r²SCAN single point with electric field gradients (12 atoms, 576 k-points): 39 s on 4 vCPUs (AMD EPYC).", "r²SCAN single point (12 atoms, 576 k-points): 50 s on 4 vCPUs (AMD EPYC).", "Together these used 12 vCPU-minutes."]}}